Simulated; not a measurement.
{"formula": "Mo3FeB3", "space_group": "Cmcm", "property": "plasma frequency and Fermi velocity", "method": {"name": "r²SCAN", "program": "The DFT code and BoltzTraP2 26.3.1", "known_error": "In our tests on 28 metals, its plasma frequencies missed the measured ones by 13% in the median and were mostly too high, most of all in the magnets Fe and FeSn, at 1.7 and 2.6 times the measured."}, "notes": ["BoltzTraP2 interpolated the bands from 1730 irreducible k-points. The sums over the Fermi surface are at 300 K, without spin–orbit coupling. The plasma frequency is Drude's, unscreened. All electrons are taken to have one mean free path λ, which isn't calculated. Correlations that make electrons heavier are left out.", "These are the figures of the magnetic order that is given, and can change much with that order.", "The remaining notes are on the crystal's structure and ground state.", "r²SCAN puts the magnetic metals Cr, Fe and Co too low in energy beside many of their compounds, so one that has been made can seem unstable, most of all where that element is among its competing phases.", "r²SCAN can give a metal moments that are too large, or that the real one lacks, and can choose the wrong order."], "structure": {"cell": {"a": 3.13, "b": 8.494, "c": 10.877}, "sites": [["Mo", "4c", 0, 0.003, 0.25], ["Mo", "8f", 0, 0.2915, 0.1083], ["Fe", "4a", 0, 0, 0], ["B", "4c", 0, 0.7099, 0.25], ["B", "8f", 0, 0.4083, 0.6064]], "relaxed_in": "r²SCAN", "starting_structure": "a calculated one, made by putting other elements into a structure from the Materials Project or the Crystallography Open Database and relaxing it with the learned potential PET-OMat"}, "values": {"plasma_frequency_eV": 3.86, "rms_fermi_velocity_1e5_m_per_s": 3.8, "resistivity_times_mean_free_path_1e-16_ohm_m2": 13.6, "lowest_plasma_frequency_eV": 3.61, "highest_plasma_frequency_eV": 4.12, "resistivity_times_mean_free_path_along_best_axis_1e-16_ohm_m2": 12.2, "resistivity_times_mean_free_path_along_worst_axis_1e-16_ohm_m2": 15.3, "spin_polarisation_of_current_percent": -17}, "ground_state": {"method": "r²SCAN", "program": "dft", "energy_above_hull_meV_per_atom": 29, "magnetic_order": "ferromagnetic"}, "notes_on_the_results": {"notes": ["The plasma frequency is 4.12 eV along c, 3.82 along a and 3.61 along b, with a root mean square of 3.86.", "The resistivity times λ is 12.2 × 10⁻¹⁶ Ω m² along c, 13.6 along a and 15.3 along b, with a harmonic mean of 13.6.", "The mean plasma frequency is 2.49 eV for the majority spin and 2.95 eV for the minority spin, which add in squares. In these sums the two spins have 0.17 and 0.24 states per eV and atom, with root-mean-square velocities of 3.79 and 3.81 × 10⁵ m/s. With one relaxation time, the current's spin polarisation is 17%, in favour of the minority spin."]}, "run_times": {"this_property": ["r²SCAN single point with band energies, 11 runs (14 atoms, 768 k-points, spin-polarised): from 30 s (bands at 96 k-points) to 67 s (bands at 432 k-points) on 16 vCPUs (AMD EPYC), summing to 8.7 min.", "BoltzTraP2, band interpolation and Boltzmann transport, 4 runs (14 atoms, 21 bands): from 5 s (96 irreducible k-points) to 27 s (1,730 irreducible k-points) on 4 vCPUs (AMD EPYC), summing to 50 s.", "Together these used 2.4 vCPU-hours."]}}